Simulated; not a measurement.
{"formula": "LaBiO2Se", "space_group": "P2_1/m", "property": "spin–orbit splittings at the band edges", "method": {"name": "r²SCAN with spin–orbit coupling", "program": "dft", "known_error": "In our tests on 11 semiconductors with no atom heavier than tellurium, r²SCAN's split-off energies were typically 5% under the measured ones (in Carrier and Wei, arXiv:cond-mat/0403409), while its gaps are usually too narrow, and its spin splittings have had only one test against measurement (Sakano et al., arXiv:1205.3005)."}, "notes": ["The bands, and so the gap, were made self-consistent with spin–orbit coupling, with no atom moved.", "The crystal has an inversion, which with time reversal keeps every level twofold, so no band's spins are split.", "Coordinates of k are in the reciprocal axes of the conventional cell.", "The remaining notes are on the crystal's structure and ground state.", "Without spin–orbit coupling, the gap in r²SCAN of a compound of Pb, Bi or Po can be far wider than the real one, as it is in PbTe and Bi₂Te₃.", "With spin–orbit coupling a gap in r²SCAN is usually too narrow, so it needn't be nearer the real one than the gap without."], "structure": {"cell": {"a": 6.844, "b": 4.105, "c": 7.88, "beta": 106.61}, "sites": [["La", "2e", 0.1889, 0.25, 0.4151], ["Bi", "2e", 0.1869, 0.25, 0.9308], ["O", "2e", 0.0071, 0.25, 0.6341], ["O", "2e", 0.9786, 0.25, 0.1107], ["Se", "2e", 0.5573, 0.25, 0.753]], "relaxed_in": "r²SCAN", "starting_structure": "a calculated one from the Alexandria database"}, "values": {"r²SCAN_gap_without_the_coupling_eV": 2.64, "r²SCAN_gap_with_the_coupling_eV": 2.25, "valence_top_at": "near k = (0.42, 0, −0.08)", "conduction_bottom_at": "zone-boundary point k = (0, 0, 0.5)", "valence_spin_splitting_meV": 0, "valence_spin_splitting_coefficient_α_eV_Å": 0, "conduction_spin_splitting_meV": 0, "conduction_spin_splitting_coefficient_α_eV_Å": 0}, "ground_state": {"method": "r²SCAN", "program": "dft", "energy_above_hull_meV_per_atom": 48, "magnetic_order": "none"}, "notes_on_the_results": {"notes": ["Without the coupling, neither edge is a threefold level that lies clear of the other bands, so no split-off energy is given.", "The remaining notes are on the crystal's structure and ground state.", "The crystal lies 48 meV per atom above another structure of this formula, one from our own calculations in space group Cmcm."]}, "run_times": {"this_property": ["r²SCAN+SOC single point with band energies (10 atoms, 48 k-points, with a search for the band edges over many further k-points): 14 s on 16 vCPUs (AMD EPYC)."]}}